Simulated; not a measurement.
{"formula": "Pb2(C2O4)Cl2", "space_group": "C2/m", "property": "Seebeck coefficient against doping and temperature", "of": {"carriers": "electrons"}, "method": {"name": "Boltzmann equation at a constant relaxation time, on HSE06's bands with spin–orbit coupling", "program": "The DFT code and BoltzTraP2 26.3.1", "known_error": "In our only tests with gaps over 1 eV in r²SCAN, on three oxides and TiCoSb, whose gaps reach 2.2 eV, it fell short of all 14 measured coefficients, typically by a third. Our tests had bands that were fitted to HSE06's levels at fewer k-points. Our checks add no k-points between the lines that a note describes, so a value can occasionally be off by several times what they show, above all where many bands cross near an edge, as in a supercell."}, "notes": ["Each mass is that of one parabolic band with as many electrons and the same conductivity or Seebeck coefficient.", "The values without an axis are for grains of all orientations side by side. In so low a symmetry the axes are the conductivity's principal ones, which are found anew at each doping and temperature.", "While one sign of carrier conducts, the coefficient depends on how the relaxation time changes with energy, and not on its length. The second set of values has scattering in proportion to the density of states, which in doped crystals missed measurements by more, nearly always falling short, and sometimes had the wrong sign.", "The highest power factor is sought among the dopings of 10¹⁷ to 10²¹ per cm³ that give the coefficient the carriers' own sign, and leave the Fermi level within 0.5 eV of the gap.", "Doping only moves the Fermi level in the static crystal's bands, which is crude at 10²¹ per cm³. Phonon drag and polarons are left out, and whether the crystal can be so doped or so heated isn't calculated.", "The remaining notes are on the crystal's structure and ground state.", "The gap in r²SCAN is typically 20 to 30% too narrow, by our tests."], "values": {"net_doping_per_cm3": [1e+18, 1e+19, 1e+20, 1e+21], "seebeck_coefficient_microvolt_per_K": {"300 K": [-645, -448, -258, -99], "600 K": [-732, -534, -337, -146], "900 K": [-767, -568, -370, -172]}, "seebeck_coefficient_with_scattering_by_density_of_states_microvolt_per_K": {"300 K": [-564, -367, -179, -48], "600 K": [-672, -474, -279, -105], "900 K": [-730, -532, -335, -149]}, "seebeck_coefficient_by_axis_microvolt_per_K": {"best conducting": {"300 K": [-644, -447, -256, -99], "600 K": [-731, -532, -335, -144], "900 K": [-764, -565, -367, -169]}, "second": {"300 K": [-656, -459, -269, -109], "600 K": [-745, -546, -349, -158], "900 K": [-779, -580, -382, -185]}, "third": {"300 K": [-633, -435, -244, -84], "600 K": [-716, -518, -321, -130], "900 K": [-752, -554, -355, -158]}}, "conductivity_over_relaxation_time_1e18_per_ohm_m_s": {"300 K": [0.022, 0.22, 2.1, 17], "600 K": [0.016, 0.16, 1.5, 13], "900 K": [0.012, 0.12, 1.2, 10]}, "conductivity_over_relaxation_time_by_axis_1e18_per_ohm_m_s": {"best conducting": {"300 K": [0.035, 0.34, 3.3, 26], "600 K": [0.024, 0.24, 2.3, 20], "900 K": [0.018, 0.18, 1.8, 15]}, "second": {"300 K": [0.019, 0.19, 1.8, 16], "600 K": [0.015, 0.15, 1.4, 13], "900 K": [0.012, 0.12, 1.2, 10]}, "third": {"300 K": [0.013, 0.13, 1.3, 8.7], "600 K": [0.0083, 0.083, 0.81, 6.4], "900 K": [0.0058, 0.058, 0.57, 4.8]}}, "fermi_level_above_the_conduction_band_bottom_eV": {"300 K": [-0.13, -0.07, 0.0, 0.09], "600 K": [-0.32, -0.21, -0.08, 0.06], "900 K": [-0.54, -0.36, -0.18, 0.01]}, "conductivity_mass_in_electron_masses": {"300 K": [1.3, 1.3, 1.3, 1.7], "600 K": [1.8, 1.8, 1.8, 2.2], "900 K": [2.4, 2.4, 2.4, 2.8]}, "seebeck_mass_in_electron_masses": {"300 K": [3.2, 3.3, 3.4, 3.6], "600 K": [3.2, 3.2, 3.2, 2.9], "900 K": [2.8, 2.8, 2.7, 2.5]}, "highest_power_factor_over_relaxation_time_1e10_W_per_m_K2_s": {"300 K": 19, "600 K": 29, "900 K": 31}, "doping_at_that_power_factor_per_cm3": {"300 K": 4e+20, "600 K": 6e+20, "900 K": 8e+20}, "seebeck_coefficient_at_that_power_factor_microvolt_per_K": {"300 K": -150, "600 K": -184, "900 K": -192}, "gap_of_these_bands_eV": 4.06}, "structure": {"cell": {"a": 5.933, "b": 5.902, "c": 9.474, "beta": 95.64}, "sites": [["Pb", "4i", 0.2332, 0, 0.2758], ["C", "4g", 0, 0.3686, 0], ["O", "8j", 0.057, 0.2708, 0.8914], ["Cl", "4i", 0.2718, 0, 0.6164]], "relaxed_in": "r²SCAN", "starting_structure": "a calculated one from the Materials Project"}, "ground_state": {"method": "r²SCAN", "program": "dft", "energy_above_hull_meV_per_atom": 49, "magnetic_order": "none"}, "notes_on_the_results": {"notes": ["HSE06's levels were calculated at every k-point. A rough fit to them, from r²SCAN's bands, served only to choose the first of those k-points.", "The bands have a gap of 4.06 eV, against a gap of 3.19 eV in r²SCAN with spin–orbit coupling.", "Within 0.3 eV of their bottom, the conduction bands have minima at a point near k = (0.42, 0.44, 0.4) (4 valleys) and at a point near k = (0.29, 0, −0.25) (2 valleys, 0.04 eV higher). Here k is in the reciprocal axes of the conventional cell. Valleys with a barrier of under 15 meV between them count as one. Where two bands cross, the interpolation can make the crossing look like a valley.", "The sums count the calculated bands' states within 1.2 eV of the band edges, with BoltzTraP2's limit on the Fermi function's argument (fd._FD_XMAX) set to 60. For the second set, our script finds the mean squared velocity at each energy in bins of 0.005 meV, on up to eight randomly shifted k-meshes.", "BoltzTraP2 interpolated the bands from 2,140 k-points that symmetry leaves distinct, and misses further points near the edges by about 1 meV. The crystal's lattice planes lie up to 9.4 Å apart, so each k-point near a band edge was put on a line of 16 across the zone, at right angles to those planes. As a check, the sums were repeated with lines of half as many, and with a Fourier series that is smoother from one line to the next, each time with other random shifts. That changes the given tables of Seebeck coefficients and conductivities by 1% or less, with a coefficient's size taken as at least 86 μV/K and at most 500."]}, "run_times": {"this_property": ["r²SCAN+SOC single point with band energies, 6 runs (10 atoms, 64 k-points): from 6 s (bands at 12 k-points) to 25 s (bands at 152 k-points) on 16 vCPUs (AMD EPYC), summing to 1.7 min.", "Gaussian-process model of a hybrid's correction to the bands, 4 runs: 1 to 4 s each on 4 vCPUs (Intel Xeon), summing to 8 s.", "HSE06+SOC single point with band energies, 3 runs (10 atoms, 30 k-points, light settings): from 52 s (bands at 20 k-points) to 60 s (bands at 26 k-points) on 16 vCPUs (AMD EPYC), summing to 2.9 min.", "HSE06+SOC single point with band energies, 11 runs (10 atoms, 30 k-points, light settings): from 46 s (bands at 10 k-points) to 35 min (bands at 238 k-points) on 16 vCPUs (Intel Xeon), summing to 2.3 h.", "BoltzTraP2, band interpolation and Boltzmann transport, 3 runs (10 atoms, 8 bands): from 25 s (1,076 irreducible k-points) to 51 s (2,140 irreducible k-points) on 4 vCPUs (AMD EPYC), summing to 1.9 min.", "BoltzTraP2, band interpolation and search for valleys (10 atoms, 8 bands, 442 irreducible k-points): 4 s on 4 vCPUs (AMD EPYC).", "Together these used 38 vCPU-hours."]}}